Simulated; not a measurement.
{"formula": "Sr2NiPt4Sn3", "space_group": "P-4m2", "property": "magnetic ground state among collinear orders", "method": {"name": "r²SCAN", "program": "dft", "known_error": "On metals of V to Ni other than oxides and halides in our tests, it told rightly whether a magnet has a net moment or is an antiferromagnet in 82 of 96, made strong magnets' net moments 14% too large on average, and gave moments to 13 of 22 that have no magnetic order. Its competing phases and elements may have used any of our builds. Put on one zero, their energies agreed within 0.13 meV per atom in nine of ten, but about one magnetic run in fifty ended in another state."}, "notes": ["The moments are spins alone, and a site's is that within a sphere whose radius is about 0.4 of its atom's shortest bond.", "A label such as Pt3 counts that element's sites, in the structure's order.", "The values with spin–orbit coupling rest on a further run, with no atom moved and the spins started along c. All the others leave it out.", "Plain r²SCAN's moments in the antiferromagnetic metals that we tested were about right where the measured ones are large, but 1 to 2 μB too high where those are about 2 μB or less. Plain r²SCAN also gives moments, small or large, to many metals that have no magnetic order."], "caution": "Some of these results are doubtful; see the notes after them.", "values": {"magnetic_order": "antiferromagnetic", "kind_of_order_is_decided_in_this_method": true, "net_moment_μB_per_formula_unit": 0.0, "site_moments_μB": {"Ni": [0.86, -0.86], "Pt3": [0.07, -0.07, 0.0]}, "with_spin_orbit": {"sizes_of_spin_moments_μB": {"Ni": 0.81}}, "without_it_on_the_same_k_points": {"sizes_of_spin_moments_μB": {"Ni": 0.81}}, "list_of_orders": [{"order": "the ground state's order (spins opposed in half of the Ni–Ni pairs at 4.54 Å and all at 10.67 Å)", "energy_meV_per_magnetic_atom": -16.0}, {"order": "parallel spins", "energy_meV_per_magnetic_atom": 0}, {"order": "spins opposed in half of the Ni–Ni pairs at 4.54 Å and half at 10.67 Å", "energy_meV_per_magnetic_atom": 0.4}, {"order": "spins opposed in none of the Ni–Ni pairs at 4.54 Å and all at 10.67 Å", "energy_meV_per_magnetic_atom": 1.8}, {"order": "spins opposed in all of the Ni–Ni pairs at 4.54 Å and none at 10.67 Å (0.7 μB on Ni)", "energy_meV_per_magnetic_atom": 31}]}, "structure": {"cell": {"a": 4.528, "c": 10.728}, "sites": [["Sr", "2g", 0, 0.5, 0.2435], ["Ni", "1a", 0, 0, 0], ["Pt", "1c", 0.5, 0.5, 0.5], ["Pt", "1d", 0, 0, 0.5], ["Pt", "2g", 0, 0.5, 0.8761], ["Sn", "1b", 0.5, 0.5, 0], ["Sn", "2g", 0, 0.5, 0.6307]], "relaxed_in": "r²SCAN", "starting_structure": "a calculated one from the Alexandria database"}, "ground_state": {"method": "r²SCAN", "program": "dft", "energy_above_hull_meV_per_atom": 89}, "notes_on_the_results": {"notes": ["By their coarse meshes of k-points, the list's energies can be several meV off.", "Spins are opposed in half of the Ni–Ni pairs at 4.53 Å and in all at 6.40 Å. The spins form alternating (101) layers, 4.2 Å apart.", "This is the lowest state found from eight collinear starts. The list's distances and energies, per Ni, are from rougher runs with fewer k-points, on the structure to which parallel spins first relaxed. With the two compared states relaxed and with the full k-points, this state lies 4.5 meV per Ni below parallel spins. The list leaves out further states, from +5.6 up.", "Parallel spins gain 16.0 meV per Ni by a distortion that changes the crystal's symmetry, to which an opposed order led, and the comparison allows for that.", "In its magnetic order, a distortion strains the crystal by up to 0.4% and shifts atoms by up to 0.05 Å, which is averaged out in the structure that is given."]}}